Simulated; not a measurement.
{"formula": "BiMg2VO6", "space_group": "Pnma", "property": "relaxed structure and ground state", "method": {"name": "PBE+U (U = 2.4 eV on V)", "program": "dft", "in_general": "The crystal is relaxed with density functional theory in a plane-wave PAW code, using PBE+U, with spin. That is PBE, a GGA functional, with Dudarev's U of 2.4 eV on V, 2.8 eV on Cr, 3.9 eV on Mn, 3.5 eV on Fe, 3.32 eV on Co, 6.2 eV on Ni, 4.38 eV on Mo and 6.2 eV on W. DFT starts from a learned potential's guess (PET-MAD or PET-OMat) where that lies near the starting structure, and from the starting structure too where the guess goes far. A few collinear magnetic orders are tried wherever a moment survives, and the relaxation keeps the starting symmetry unless such an order, or an order of the orbitals, lowers it. All this is at 0 K, for perfectly ordered crystals, without zero-point energy, spin–orbit coupling or long-range dispersion forces. Each U acts on the metal's d orbitals, made orthogonal to its neighbours' orbitals. The values are those that Wang et al. use (2021, Sci. Rep. 11, 15496), but we refitted V's, Cr's and Fe's to measured enthalpies, since theirs act on other orbitals and are too strong on these. With a U the d electrons can settle in several states. So where a magnetic ion's electrons have a choice of orbitals, or a magnet has little or no gap, the DFT code searches for the lowest state within the cell. Where its orbitals have less symmetry than the crystal, the atoms are free to follow.", "caveats": ["Spin–orbit coupling, which is left out, may narrow this gap. In our tests on 266 insulators with bismuth, pooled over methods from PBE and r²SCAN to hybrids and G₀W₀, it took 0.45 eV off the gap in the median, and up to 1.7.", "The reference energies of O₂, F₂, Cl₂ and each metal with a U, and most values of U, were fitted to measured formation enthalpies, which may have included this crystal's."]}, "structure": {"cell": {"a": 12.451, "b": 5.511, "c": 7.998}, "sites": [["Bi", "4c", 0.0907, 0.25, 0.0136], ["Mg", "4c", 0.4044, 0.25, 0.1865], ["Mg", "4c", 0.4145, 0.25, 0.8], ["V", "4c", 0.1989, 0.25, 0.4787], ["O", "4c", 0.2578, 0.25, 0.2873], ["O", "4c", 0.2945, 0.25, 0.6306], ["O", "8d", 0.0077, 0.5025, 0.8283], ["O", "8d", 0.1187, 0.509, 0.4921]], "relaxed_in": "PBE+U (U = 2.4 eV on V)", "starting_structure": "a calculated one from the Materials Project", "before_relaxation": {"space_group": "Pnma", "cell": {"a": 12.492, "b": 5.525, "c": 8.015}, "sites": [["Bi", "4c", 0.0907, 0.25, 0.0127], ["Mg", "4c", 0.4052, 0.25, 0.1878], ["Mg", "4c", 0.4153, 0.25, 0.8012], ["V", "4c", 0.1984, 0.25, 0.4813], ["O", "4c", 0.2592, 0.25, 0.2892], ["O", "4c", 0.2935, 0.25, 0.6366], ["O", "8d", 0.0074, 0.5021, 0.8287], ["O", "8d", 0.1173, 0.5103, 0.4934]]}}, "values": {"volume_Å3_per_atom": 13.72, "density_g_per_cm3": 4.9, "formation_energy_eV_per_atom": -2.477, "band_gap_eV": 3.29, "least_direct_gap_eV": 3.32, "magnetic_order": "none"}, "notes_on_the_results": {"notes": ["Relaxed BiMg₂VO₆: space group Pnma, 40 atoms in the primitive cell, 13.72 Å³ per atom, 4.90 g/cm³", "Neighbours: Bi has 5 O (2 at 2.23, 2 at 2.28 and 1 at 3.02 Å) [2 more O at 3.24 Å]. Mg1 and Mg2 have 5 O at 2.00 to 2.08 Å [MgO₅ square pyramid]. V has 4 O (2 at 1.70 and 2 at 1.74 Å) [VO₄ tetrahedron]. O1 has 1 V at 1.70 Å, 1 Mg at 2.00 Å and 1 Bi at 3.02 Å. O2 has 1 V at 1.70 Å and 1 Mg at 2.02 Å. O3 has 2 Mg at 2.08 Å and 2 Bi at 2.23 and 2.28 Å. O4 has 1 V at 1.74 Å and 2 Mg at 2.07 Å. The shortest Mg–Mg distance is 3.09 Å, Bi–Mg 3.33 Å, Mg–V 3.41 Å, Bi–Bi 3.57 Å and Bi–V 3.81 Å.", "Formation energy: −2.477 eV per atom, from rhombohedral Bi (space group R-3m), hcp Mg (space group P6_3/mmc), V's fitted energy and O₂'s fitted energy.", "Magnetism: no moments survive from a start with parallel spins.", "Occupations of the d shells' natural orbitals, out of 1 for each spin, with U = 2.4 eV on V: V, 0.35 × 3, 0.30, 0.29 in both spins.", "Band gap (PBE+U): 3.29 eV, indirect, from Γ to the zone-boundary point k = (0, 0, 0.5). The least direct gap is 3.32 eV, at the zone-boundary point k = (0, 0, 0.5). Spin–orbit coupling, which is left out, may narrow this gap. In our tests on 266 insulators with bismuth, pooled over methods from PBE and r²SCAN to hybrids and G₀W₀, it took 0.45 eV off the gap in the median, and up to 1.7. Here k is in the reciprocal axes of the conventional cell."]}, "run_times": {"this_calculation": ["The learned potential PET-OMat, first guess at the structure, which DFT may not use (40 atoms): 9 s on 4 vCPUs (AMD EPYC).", "PBE+U single point (40 atoms, 24 k-points, spin-polarised): 41 s on 4 vCPUs (AMD EPYC).", "PBE+U single point (40 atoms, 105 k-points): 12 s on 16 vCPUs (AMD EPYC).", "PBE+U relaxation (40 atoms, 24 k-points, 7 steps): 19 s on 16 vCPUs (Intel Xeon).", "PBE+U single point with band energies, 3 runs (40 atoms, 105 k-points): from 11 s (bands at 6 k-points) to 18 s (bands at 59 k-points) on 16 vCPUs (AMD EPYC), summing to 44 s.", "Together these used 23 vCPU-minutes."]}}